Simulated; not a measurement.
{"formula": "AlSbO3", "space_group": "R-3", "property": "large polarons", "method": {"name": "r²SCAN+rVV10, by Fröhlich's model and Feynman's solution of it, from the band masses, the Born charges and the vibrations at Γ, with the response to a field in r²SCAN", "program": "dft", "known_error": "In our tests on six simple semiconductors and halides, the electrons' coupling lay within 20% of the value that follows from measurements in five (listed by Devreese, arXiv:cond-mat/0004497) and was half of it in CuCl (whose measured phonon we took from memory), and holes, edges of d or f bands and compounds of Pb, Bi or Po weren't tested."}, "notes": ["Spin–orbit coupling is left out. Where an edge is made of the levels of Sb, other than s levels, it can change that carrier's mass severalfold, and the other values change with the mass.", "Masses are in electron masses, at the polar phonons' energy from each band edge, and α is the Fröhlich coupling. The model leaves out short-range forces, which can trap a carrier whatever its α.", "Here k is in the reciprocal vectors of the cell that is given.", "The remaining notes are on the crystal's structure and ground state.", "The gap in r²SCAN+rVV10 is typically 20 to 30% too narrow, by our tests."], "caution": "The crystal's structure or ground state is in some doubt; see the notes after the results.", "values": {"electron_frohlich_coupling": 1.92, "electron_polaron_binding_meV": 164, "electron_polaron_mass_m_e": 1.7, "hole_frohlich_coupling": 1.4, "hole_polaron_binding_meV": 121, "hole_polaron_mass_m_e": 0.86, "mean_longitudinal_polar_phonon_meV": 84}, "structure": {"cell": {"a": 4.869, "c": 20.296}, "sites": [["Al", "6c", 0, 0, 0.1667], ["Sb", "6c", 0, 0, 0.4013], ["O", "18f", 0.0003, 0.3528, 0.5511]], "relaxed_in": "r²SCAN+rVV10", "starting_structure": "a calculated one from the Alexandria database"}, "ground_state": {"method": "r²SCAN+rVV10", "program": "dft", "energy_above_hull_meV_per_atom": 1, "magnetic_order": "none"}, "notes_on_the_results": {"notes": ["ε∞ is 3.66 and ε₀ is 7.14, and 1/ε∞ − 1/ε₀, as a mean over directions, is 0.133. The longitudinal polar modes that screen most lie between 49 and 101 meV.", "Electrons, at a point near k = (0.32, 0.27, 0.29): the conductivity mass is 1.1, and α uses ⟨√m⟩² = 1.2. Summed over the polar modes, α is 1.92, and with a mean phonon of 84 meV the length √(ħ/2mω) is 6.1 Å. The polaron is bound by 164 meV, and its mass is 1.7. With the band's anisotropy, the coupling is taken to add to the polaron's mass as α = 2.19 would in a round band. By direction and band, the masses run from about 0.67 to 4.2 or more, so one mass stands for them only roughly.", "Holes, at Γ: the conductivity mass is 0.67, and α uses ⟨√m⟩² = 0.67. Summed over the polar modes, α is 1.40, and with a mean phonon of 84 meV the length √(ħ/2mω) is 8.2 Å. The polaron is bound by 121 meV, and its mass is 0.86.", "The remaining notes are on the crystal's structure and ground state.", "Learned potentials relaxed some other structures of this formula and put them higher, and DFT didn't calculate them, so one may still be lower."]}, "run_times": {"this_property": ["r²SCAN+rVV10 finite-difference Γ-point phonons with their ground state (10 atoms, 81 k-points): 21 s on 16 vCPUs (AMD EPYC).", "r²SCAN DFPT permittivity and Born charges with their ground state (10 atoms, 81 k-points, further k-points of its own for the field's response): 12 s on 16 vCPUs (AMD EPYC).", "r²SCAN+rVV10 single point with band energies (10 atoms, 81 k-points, bands at 393 k-points): 14 s on 16 vCPUs (AMD EPYC).", "r²SCAN+rVV10 single point with band energies, 2 runs (10 atoms, 81 k-points): 6 s (bands at 1 k-point) and 11 s (bands at 77 k-points) on 4 vCPUs (AMD EPYC).", "Together these used 14 vCPU-minutes."]}}